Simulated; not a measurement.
{"formula": "HfZrO4", "space_group": "P-1", "property": "a dopant's or impurity's charge states, levels and formation energy", "of": {"defect": "interstitial Cu"}, "series": ["Guests between the atoms in HfZrO4 (P-1)", "Cu between the atoms in different crystals"], "results": {"r²SCAN": {"method": {"name": "r²SCAN supercell at one k-point, searched from several starting structures in PBEsol, corrected for its size, and set against HSE06's band edges, with the energies of the states that are stable or nearly so from a larger supercell of 144 atoms", "program": "VASP 6.6.1 for the supercells and the alignment of the band edges, and our DFT code for the host's permittivities, gap in HSE06 and competing phases, with our own scripts for the search, the relaxations and the size correction", "known_error": "As it's run here, against 10 measured levels of interstitials (all in Si or Ge), this method was 0.08 eV off on average, or 7% of the gap (18% at worst), where guessing mid-gap is 27% off. Any that it didn't find in the gap (2) count as at its edge. That passed our mark. The tests of the method as it's run here weren't blind: the calculation, and our rules for which values count, were refined after results on those cases had been seen, though nothing was fitted to them. Formation energies were checked only for 8 interstitial 3d metals in Si, and were 0.43 eV (16%) from measured ones on average, and mostly too low.", "formation_energies": "They are VASP's, all lowered by 0.02 eV, which is our DFT code's difference from it on single points at a charge of +1, each with its own elements. That is because VASP's PAW files here are lighter. At a charge of +3 the shifted energy still lies about 0.17 eV above our DFT code's."}, "values": {"host_band_gap_in_HSE06_eV": 5.38, "stable_charges": [3, 2, 1, -1], "further_charges_may_be_stable": true, "transition_levels": [{"charges": "+3/+2", "above_valence_band_eV": 1.01, "below_conduction_band_eV": 4.37}, {"charges": "+2/+1", "above_valence_band_eV": 2.32, "below_conduction_band_eV": 3.06}, {"charges": "+1/-1", "above_valence_band_eV": 4.58, "below_conduction_band_eV": 0.8}], "formation_energy_with_fermi_level_at_valence_band_top_eV": {"+3": -3.73, "+2": -2.72, "+1": -0.41, "0": 4.31, "-1": 8.75}, "formation_energy_with_fermi_level_in_mid_gap_eV": 2.28, "growth_for_these_energies": {"favours_the_defect": "most", "chemical_potentials_from_elements_at_0_K_eV": {"Cu": 0.0}, "in_equilibrium_with": ["elemental Cu"]}, "unpaired_electrons": {"+3": 0, "+2": 1, "+1": 0, "-1": 0}, "capture_of_a_carrier": {"charge_before": 2, "captures": "electron", "zero_phonon_line_eV": 3.06, "relaxation_energy_eV": 1.35, "mean_phonon_energy_meV": null, "huang_rhys_factor": null, "classical_barrier_to_nonradiative_capture_eV": null, "emission_peak_if_radiative_eV": 1.72, "emission_width_at_300_K_eV": null}}, "bader_charges": {"method": "Bader's partition of r²SCAN's density in our DFT code, on VASP's structures and spins, in units of e. They are usually much smaller than formal charges.", "by_the_cell's_charge": {"+3": {"guest": 1.21, "nearest_neighbours": [{"element": "O", "count": 4, "mean_charge": -1.19, "in_the_perfect_crystal": -1.33}]}, "+2": {"guest": 1.06, "nearest_neighbours": [{"element": "O", "count": 4, "mean_charge": -1.29, "in_the_perfect_crystal": -1.33}]}, "+1": {"guest": 0.65, "nearest_neighbours": [{"element": "O", "count": 3, "mean_charge": -1.32, "in_the_perfect_crystal": -1.34}]}, "−1": {"guest": 0.02, "nearest_neighbours": [{"element": "O", "count": 2, "mean_charge": -1.31, "in_the_perfect_crystal": -1.33}]}}}, "second_code": {"method": "Our DFT code repeated the stable states in r²SCAN as single points on VASP's structures and spins, with its own PAW files and its own energies of the elements. It then searched each for a lower electronic state, with the spin free and the atoms held. The structures, the band edges, any change in a larger supercell and any hydrogen-like estimate are taken from the first calculation, so those aren't checked.", "levels_above_valence_band": {"(+3/+2)": {"VASP_eV": 1.01, "dft_eV": 1.09, "difference_as_percent_of_the_gap": 1.5}, "(+2/+1)": {"VASP_eV": 2.32, "dft_eV": 2.4, "difference_as_percent_of_the_gap": 1.6}, "(+1/−1)": {"VASP_eV": 4.58, "dft_eV": 4.61, "difference_as_percent_of_the_gap": 0.5}}, "formation_energy_from_the_elements_in_mid_gap": {"VASP_eV": 2.3, "dft_eV": 2.28, "difference_as_percent": -0.8}, "search_by_charge": {"+3": "It found no state more than 0.05 eV lower.", "+2": "It found no state more than 0.05 eV lower.", "+1": "It found no state more than 0.05 eV lower.", "−1": "It found no state more than 0.05 eV lower."}}, "g0w0": {"method": "Our DFT code ran G₀W₀ from r²SCAN, without spin–orbit coupling, on the host's own cell, with a k-mesh of 3×3×3, and on the defect's closed shells, with the supercell's 72 sites and one k-point. A closed shell's quasiparticle gives the level with the atoms held, and our own code corrects that for the cell's size, taking its charge as a point. VASP's energy of the relaxation that follows is added where an electron leaves, and subtracted where one arrives. A level that takes several electrons at once is the mean of its steps. These levels weren't converged in the cell's size or checked against measurements, and a d or f level can depend strongly on the functional from which G₀W₀ starts.", "host's_gap_eV": 5.74, "levels": {"(+3/+2)": {"r²SCAN's_level_as_percent_of_HSE06's_gap": 19, "G₀W₀'s_level_above_its_valence_band_eV": 0.89, "as_percent_of_its_gap": 15, "steps": [{"from_charge": 3, "to_charge": 2, "G₀W₀'s_level_with_the_atoms_held_eV": 1.82, "r²SCAN's_relaxation_energy_eV": 0.92, "change_in_a_larger_supercell_eV": -0.02}]}, "(+2/+1)": {"r²SCAN's_level_as_percent_of_HSE06's_gap": 43, "G₀W₀'s_level_above_its_valence_band_eV": 2.43, "as_percent_of_its_gap": 42, "steps": [{"from_charge": 1, "to_charge": 2, "G₀W₀'s_level_with_the_atoms_held_eV": 0.76, "r²SCAN's_relaxation_energy_eV": 1.7, "change_in_a_larger_supercell_eV": -0.02}]}, "(+1/−1)": {"r²SCAN's_level_as_percent_of_HSE06's_gap": 85, "G₀W₀'s_level_above_its_valence_band_eV": 4.86, "as_percent_of_its_gap": 85, "steps": [{"from_charge": 1, "to_charge": 0, "G₀W₀'s_level_with_the_atoms_held_eV": 5.67, "r²SCAN's_relaxation_energy_eV": 0.58, "change_in_a_larger_supercell_eV": 0.02}, {"from_charge": -1, "to_charge": 0, "G₀W₀'s_level_with_the_atoms_held_eV": 3.67, "r²SCAN's_relaxation_energy_eV": 0.91, "change_in_a_larger_supercell_eV": 0.03}]}}}}, "HSE06": {"method": {"name": "HSE06 supercell at one k-point, with the atoms relaxed from where r²SCAN left them after a search in PBEsol, and corrected for its size, with r²SCAN's changes of energy in a larger supercell of 144 atoms", "program": "Our DFT code, after the semilocal runs in VASP 6.6.1, with our own scripts for the search, the relaxations and the size correction", "known_error": "As it's run here, against 9 measured levels of interstitials (all in Si or Ge), this method was 0.13 eV off on average, or 12% of the gap (28% at worst), where guessing mid-gap is 26% off. Any that it didn't find in the gap (2) count as at its edge. That missed our pass mark, since it lacked over a fifth of the levels. It gave no value for 1 more. The tests of the method as it's run here weren't blind: the calculation, and our rules for which values count, were refined after results on those cases had been seen, though nothing was fitted to them."}, "values": {"host_band_gap_eV": 5.45, "stable_charges": [3, 2, 1, -1], "further_charges_may_be_stable": true, "transition_levels": [{"charges": "+3/+2", "above_valence_band_eV": 0.72, "below_conduction_band_eV": 4.73}, {"charges": "+2/+1", "above_valence_band_eV": 2.43, "below_conduction_band_eV": 3.02}, {"charges": "+1/-1", "above_valence_band_eV": 4.73, "below_conduction_band_eV": 0.72}], "capture_of_a_carrier": {"charge_before": 2, "captures": "electron", "zero_phonon_line_eV": 3.02, "relaxation_energy_eV": 1.43, "mean_phonon_energy_meV": null, "huang_rhys_factor": null, "classical_barrier_to_nonradiative_capture_eV": null, "emission_peak_if_radiative_eV": 1.59, "emission_width_at_300_K_eV": null}}}, "DD-RSH-CAM": {"method": {"name": "DD-RSH-CAM supercell at one k-point, with the atoms relaxed from where r²SCAN left them after a search in PBEsol, and corrected for its size, with r²SCAN's changes of energy in a larger supercell of 144 atoms", "program": "Our DFT code, after the semilocal runs in VASP 6.6.1, with our own scripts for the search, the relaxations and the size correction", "known_error": "As it's run here, against 9 measured levels of interstitials (all in Si or Ge), this method was 0.23 eV off on average, or 20% of the gap (54% at worst), and mostly too high, where guessing mid-gap is 26% off. Any that it didn't find in the gap (2) count as at its edge. That missed our pass mark, since it lacked over a fifth of the levels. It gave no value for 1 more. The tests of the method as it's run here weren't blind: the calculation, and our rules for which values count, were refined after results on those cases had been seen, though nothing was fitted to them."}, "values": {"host_band_gap_eV": 6.53, "stable_charges": [3, 2, 1, -1], "further_charges_may_be_stable": true, "transition_levels": [{"charges": "+3/+2", "above_valence_band_eV": 0.62, "below_conduction_band_eV": 5.91}, {"charges": "+2/+1", "above_valence_band_eV": 3.85, "below_conduction_band_eV": 2.68}, {"charges": "+1/-1", "above_valence_band_eV": 5.54, "below_conduction_band_eV": 0.99}], "capture_of_a_carrier": {"charge_before": 1, "captures": "hole", "zero_phonon_line_eV": 3.85, "relaxation_energy_eV": 1.99, "mean_phonon_energy_meV": 46, "huang_rhys_factor": null, "classical_barrier_to_nonradiative_capture_eV": 0.44, "emission_peak_if_radiative_eV": 1.86, "emission_width_at_300_K_eV": 0.84}}}}, "agreement": "The functionals r²SCAN, HSE06 and DD-RSH-CAM agree that this defect can turn positive (a donor level) or negative (an acceptor level), and that it is stable at a charge of +3, +2, +1 and −1. A level counts here however deep it is, and needn't dope the crystal. Further charges may be stable in each. Of the levels that can be compared, (+2/+1) differs most: r²SCAN, HSE06 and DD-RSH-CAM put it 43%, 45% and 59% of the way up their gaps, and differ by 16% of the gap. These results aren't independent: the hybrids start from r²SCAN's structures and spins, or from each other's, and try no other charge, and r²SCAN takes HSE06's band edges.", "formation_energy_from_the_elements_in_mid_gap": {"about": "The guest comes from its element at 0 K, and any atom that it replaces returns to its own, so no compound limits their chemical potentials. The Fermi level is in the middle of HSE06's gap, and each method has its own lowest charge there. The elements have r²SCAN's structures and magnetic orders in each method, but for weak moments and moves worth under 0.05 eV, and any change that r²SCAN found in a larger supercell is added in each. Unless it's noted otherwise, the r²SCAN and rev-vdW-DF2 values are VASP's, shifted by our DFT code's difference from it on single points in r²SCAN. The HSE06 value comes from the same code and supercells as its levels, with no dispersion forces. The rev-vdW-DF2 value comes from single points in VASP on r²SCAN's structures and spins, at each charge within 0.5 eV of the lowest in r²SCAN. HSE06's and rev-vdW-DF2's formation energies haven't been checked against measurements.", "r²SCAN": {"program": "VASP, shifted towards our DFT code", "charge": 1, "energy_eV": 2.28}, "HSE06": {"program": "our DFT code", "charge": 1, "energy_eV": 2.22, "by_charge_with_fermi_level_at_valence_band_top_eV": {"+3": -3.64, "+2": -2.93, "+1": -0.5, "−1": 8.96}}, "rev-vdW-DF2": {"program": "VASP, shifted towards our DFT code", "charge": 1, "energy_eV": 2.25}, "agreement": {"on_the_sign": "they agree", "spread_eV": 0.06, "spread_as_percent_of_the_mean_size": 3}}, "explaining_quantities": {"about": "These are for the first supercell, and the charges that came out stable, except those whose energy is only an estimate. Each functional relaxes from the last one's structure, and stops once it's predicted to gain under 8 meV more (16 in r²SCAN, after its first step), so distances may be a few hundredths of an Å off its own minimum, or still the last one's. One k-point can split bonds that should be equal, by as much as 6% for a soft centre in a narrow gap, and so a splitting of that size doesn't show a real distortion. A guest's move off its site may be false too. Orbitals are Kohn–Sham ones at the supercell's one k-point, which misses the band edges, and count from that functional's own valence-band top with no correction for the cell's charge, so they aren't transition levels. The nearest atoms needn't all be bonded.", "host_band_edges_on_r²SCAN's_structure_with_the_mean_potentials_aligned": {"r²SCAN": {"valence_band_top_eV": 0.0, "conduction_band_bottom_eV": 4.29}, "HSE06": {"valence_band_top_eV": -0.7, "conduction_band_bottom_eV": 4.68}}, "host_static_permittivity_in_r²SCAN_principal_values": [15.5, 19.6, 21.4], "r²SCAN": {"moments_and_shares": "within VASP's atomic spheres", "by_charge": {"+3": {"nearest_atoms_Å": {"O": [1.83, 1.83, 1.84, 1.84]}, "largest_move_of_a_host_atom_Å": 0.32, "the_cell's_moment_μB": 0, "highest_filled_orbital": {"eV": -0.16, "percent_on_the_guest": 1}, "lowest_empty_orbital": {"eV": 1.01, "percent_on_the_guest": 45}}, "+2": {"nearest_atoms_Å": {"O": [1.92, 1.92, 1.92, 1.92]}, "largest_move_of_a_host_atom_Å": 0.27, "the_cell's_moment_μB": 1, "moment_on_the_guest_μB": 0.56, "highest_filled_orbital": {"eV": 0.58, "percent_on_the_guest": 40}, "lowest_empty_orbital": {"eV": 2.19, "percent_on_the_guest": 62}}, "+1": {"no_atom_moved_in_this_functional": true, "nearest_atoms_Å": {"O": [1.89, 1.94, 1.97, 2.36]}, "largest_move_of_a_host_atom_Å": 0.15, "the_cell's_moment_μB": 0, "highest_filled_orbital": {"eV": 0.98, "percent_on_the_guest": 66}, "lowest_empty_orbital": {"eV": 4.42, "percent_on_the_guest": 6}}, "-1": {"nearest_atoms_Å": {"O": [1.95, 1.98, 2.38, 2.43]}, "largest_move_of_a_host_atom_Å": 0.43, "the_cell's_moment_μB": 0, "highest_filled_orbital": {"eV": 3.15, "percent_on_the_guest": 27}, "lowest_empty_orbital": {"eV": 4.48, "percent_on_the_guest": 1}}}}, "HSE06": {"moments_and_shares": "Hirshfeld's and Voronoi's, in our DFT code", "by_charge": {"+3": {"nearest_atoms_Å": {"O": [1.8, 1.8, 1.81, 1.81]}, "largest_move_of_a_host_atom_Å": 0.33, "the_cell's_moment_μB": 0, "highest_filled_orbital": {"eV": -0.17, "percent_on_the_guest": 0}, "lowest_empty_orbital": {"eV": 2.43, "percent_on_the_guest": 42}}, "+2": {"nearest_atoms_Å": {"O": [1.9, 1.9, 1.92, 1.92]}, "largest_move_of_a_host_atom_Å": 0.28, "the_cell's_moment_μB": 1, "moment_on_the_guest_μB": 0.65, "highest_filled_orbital": {"eV": 0.22, "percent_on_the_guest": 21}, "lowest_empty_orbital": {"eV": 4.02, "percent_on_the_guest": 60}}, "+1": {"nearest_atoms_Å": {"O": [1.9, 1.96, 1.97, 2.36]}, "largest_move_of_a_host_atom_Å": 0.15, "the_cell's_moment_μB": 0, "highest_filled_orbital": {"eV": 0.94, "percent_on_the_guest": 54}, "lowest_empty_orbital": {"eV": 5.62, "percent_on_the_guest": 5}}, "-1": {"nearest_atoms_Å": {"O": [1.95, 1.99, 2.38, 2.43]}, "largest_move_of_a_host_atom_Å": 0.42, "the_cell's_moment_μB": 0, "highest_filled_orbital": {"eV": 3.65, "percent_on_the_guest": 26}, "lowest_empty_orbital": {"eV": 5.65, "percent_on_the_guest": 1}}}}, "DD-RSH-CAM": {"moments_and_shares": "Hirshfeld's and Voronoi's, in our DFT code", "by_charge": {"+3": {"nearest_atoms_Å": {"O": [1.78, 1.78, 1.8, 1.8]}, "largest_move_of_a_host_atom_Å": 0.33, "the_cell's_moment_μB": 0, "highest_filled_orbital": {"eV": -0.16, "percent_on_the_guest": 0}, "lowest_empty_orbital": {"eV": 4.08, "percent_on_the_guest": 46}}, "+2": {"nearest_atoms_Å": {"O": [1.89, 1.89, 1.92, 1.92]}, "largest_move_of_a_host_atom_Å": 0.29, "the_cell's_moment_μB": 1, "moment_on_the_guest_μB": 0.79, "highest_filled_orbital": {"eV": -0.06, "percent_on_the_guest": 5}, "lowest_empty_orbital": {"eV": 6.66, "percent_on_the_guest": 4}}, "+1": {"nearest_atoms_Å": {"O": [1.92, 1.97, 1.99, 2.36]}, "largest_move_of_a_host_atom_Å": 0.16, "the_cell's_moment_μB": 0, "highest_filled_orbital": {"eV": 0.64, "percent_on_the_guest": 45}, "lowest_empty_orbital": {"eV": 6.69, "percent_on_the_guest": 4}}, "-1": {"nearest_atoms_Å": {"O": [1.94, 2.01, 2.37, 2.39]}, "largest_move_of_a_host_atom_Å": 0.38, "the_cell's_moment_μB": 0, "highest_filled_orbital": {"eV": 4.18, "percent_on_the_guest": 25}, "lowest_empty_orbital": {"eV": 6.74, "percent_on_the_guest": 1}}}}}, "structure": {"host": {"relaxed_in": "r²SCAN", "relaxed_by": "our DFT code", "cell": {"a": 5.133, "b": 5.204, "c": 5.312, "alpha": 89.89, "beta": 80.57, "gamma": 89.85}, "sites": [["Hf", "2i", 0.2229, 0.4587, 0.2084], ["Zr", "2i", 0.2246, 0.0427, 0.7095], ["O", "2i", 0.0505, 0.7554, 0.9784], ["O", "2i", 0.052, 0.7403, 0.4782], ["O", "2i", 0.4289, 0.167, 0.3435], ["O", "2i", 0.4318, 0.3345, 0.8447]], "starting_structure": "an ordered model of a disordered alloy, made by putting other elements into a structure from the Materials Project or the Crystallography Open Database and relaxing it with the learned potential PET-OMat"}, "defect_in_r²SCAN": {"supercell_vectors_Å": [[-6.006, 5.199, -5.218], [-6.042, -5.209, -5.214], [-3.35, 0.023, 10.493]], "the_16_nearest_atoms_from_the_guest_by_charge_Å": {"+3": [["O", -0.49, -1.58, -0.79], ["O", 0.49, 1.58, 0.79], ["O", 0.02, -0.81, 1.65], ["O", -0.01, 0.8, -1.65], ["Hf", 1.96, 0.21, 1.67], ["Hf", -1.96, -0.21, -1.67], ["O", -2.33, 1.22, -0.13], ["O", 2.34, -1.23, 0.13], ["Zr", -1.32, -2.48, 1.12], ["Zr", 1.32, 2.47, -1.12], ["O", -2.84, -1.26, 0.07], ["O", 2.85, 1.26, -0.08], ["Zr", -1.29, 2.84, 1.11], ["Zr", 1.3, -2.85, -1.11], ["O", -1.86, 1.32, 2.5], ["O", 1.86, -1.32, -2.5]], "+2": [["O", -0.53, -1.65, -0.82], ["O", 0.53, 1.65, 0.82], ["O", 0.01, -0.83, 1.73], ["O", -0.01, 0.83, -1.74], ["Hf", -1.91, -0.22, -1.67], ["Hf", 1.91, 0.21, 1.67], ["O", -2.32, 1.22, -0.14], ["O", 2.33, -1.23, 0.13], ["Zr", -1.29, -2.45, 1.12], ["Zr", 1.3, 2.44, -1.12], ["O", -2.84, -1.25, 0.08], ["O", 2.85, 1.25, -0.09], ["Zr", -1.25, 2.84, 1.11], ["Zr", 1.26, -2.84, -1.12], ["O", -1.86, 1.32, 2.5], ["O", 1.86, -1.32, -2.5]], "+1": [["O", -0.76, 1.31, -1.13], ["O", 1.56, -0.83, 0.81], ["O", -1.32, -1.45, -0.2], ["O", 1.15, -0.99, -1.81], ["Hf", 1.02, 0.64, 2.33], ["O", -0.74, -0.47, 2.49], ["O", -0.16, 2.14, 1.56], ["Zr", 0.51, -2.58, -0.45], ["Hf", -2.53, 0.17, -0.87], ["O", 2.18, 1.65, 0.61], ["Zr", 0.56, 2.79, -0.38], ["Hf", 2.76, 0.18, -0.86], ["O", 1.62, 1.67, -2.04], ["Hf", 0.07, 0.59, -3.06], ["O", -1.66, -0.46, -2.72], ["Zr", -1.96, -2.02, 1.81]], "-1": [["O", 1.18, -1.55, 0.03], ["O", 0.86, 1.34, 1.18], ["O", -1.17, -1.19, 1.7], ["O", -1.83, -1.24, -1.01], ["Zr", -1.07, 0.4, -2.29], ["Zr", 2.48, 0.03, 0.76], ["Hf", -0.59, 2.53, 0.18], ["O", 0.12, 2.08, -1.75], ["Hf", -0.63, -2.67, 0.25], ["O", 0.72, -0.69, -2.62], ["Zr", -2.73, 0.01, 0.64], ["O", -2.37, 1.57, -0.78], ["Zr", -0.12, 0.45, 2.94], ["O", -1.68, 1.54, 1.94], ["O", 1.61, -0.63, 2.6], ["O", 3.01, 1.5, -0.71]]}}}, "notes": {"on all the methods": ["Charges from +3 to −1 were calculated, in a supercell of 72 atoms whose images lie 9.5 Å apart. There, at one mean-value k-point, away from Γ, VASP relaxed 105 defect structures with PBEsol, and then, with r²SCAN, the best at each charge that the defect held. A relaxation stops, often at its first step in the second functional, once it is predicted to gain under 4 meV more in the first or 8 meV in the second (16 after its first step), and that gain is counted. One that runs out of steps may have up to 50 meV left. The size correction (after Kumagai and Oba) uses a static permittivity of 16 to 21 by axis. Of the structures in PBEsol, 52 began from random places, at charges of +3, +2, +1, 0 and −1. Where PBEsol left other forms near the best there, the lowest few were relaxed in r²SCAN too. Last, ten in PBEsol began from the best structure of a nearby charge. That stage found no clearly lower state that is counted.", "No charge more positive than +3 was calculated, though it may reach one, so a level may be missing, and the formation energy too high.", "Only its likeliest places and some random ones were calculated, so a lower one may have been missed.", "A guest that takes a host atom's site, and leaves that atom between the others, can count as this defect too, but the search often misses such forms. The values aren't compared with those of the two as separate defects, which may cost less.", "Only the nearest neighbours are listed, so longer bonds may be left out.", "Every value leaves out spin–orbit coupling, which in r²SCAN hardly changes the host's gap.", "The host was relaxed with its symmetry kept. On a coarser k-mesh that both codes took, VASP's gap with the supercell's PAW files differs from our DFT code's in HSE06 by −0.027 eV (−0.5%), and in DD-RSH-CAM by −0.047 eV (−0.7%). The conduction-band bottom is set by our DFT code's gap, so depths below it from VASP's cells would change by as much against VASP's own.", "DD-RSH-CAM's share of exact exchange comes from the electronic permittivity in r²SCAN, and wasn't made self-consistent. Fitted to the screening in the random-phase approximation on r²SCAN's bands, its inverse range is 1.49 Å⁻¹.", "The search can still miss a lower structure. In 91 settled defects of a random sample, twelve further random starting structures at each charge that they held lowered the least energy at some Fermi level by over 0.1 eV in 11, in r²SCAN's first supercell. The median of those falls was 0.4 eV (17% of the gap), and the largest 1.9 eV. Counting unstable charges too, 27 of 424 states fell by over 0.1 eV. This record's values include no such further random structures.", "To scale any error here, 0.1 eV is 1.9% of this crystal's gap in HSE06. The tests and other runs of ours that the methods' notes cite mostly used earlier builds of the programs."], "on r²SCAN": ["Aligned by the mean electrostatic potential, HSE06's valence-band top lies 0.70 eV below r²SCAN's, and its conduction-band bottom 0.39 eV above r²SCAN's, whose gap is 4.29 eV with the supercell's settings. Unless it is said below, a deep level stays put while those edges move, so its depth changes by that edge's shift.", "With r²SCAN, VASP also relaxed the states that are stable or nearly so in a larger supercell, of 144 atoms whose images lie 12.4 Å apart, and corrected them likewise. That changed their energies by +0.02 eV at +3, 0.00 eV at +2, −0.02 eV at +1, 0.00 eV at 0 and +0.03 eV at −1. The results include those changes, while the structures and the relaxation that follows a capture are the first cell's. Any other charge takes the change of the nearest one that was repeated. Counting from the valence-band top, the first cell alone gave (+3/+2) at 1.03 eV; (+2/+1) at 2.34 eV; (+1/−1) at 4.55 eV.", "The level (+1/−1) takes more than one electron at once (negative U), and there the charge 0 lies 0.14 eV higher.", "At a charge of +1, it has 3 O at 1.89 to 1.97 Å. At a charge of +2, with one unpaired electron and 55% of the atoms' spin on one Cu, it has 4 O at 1.92 Å. At a charge of +3, it has 4 O at 1.83 Å. At a charge of −1, it has 2 O at 1.95 to 1.98 Å.", "At a charge of +2 the defect can capture an electron from the conduction-band bottom, which frees 3.06 eV. The atoms then move, by 9.5 amu^½ Å in mass-weighted distance, and give 1.35 eV to phonons, so the emission peaks at 1.72 eV. Of that relaxation, 0.31 eV is the correction for the cell's size, mostly for the ions' polarisation beyond it. The motion and its forces are only those within the cell. Any error in HSE06's gap passes into these energies. So this capture's relaxation probably includes a step from one well to another, which one pair of parabolas doesn't describe, and no phonon energy, Huang–Rhys factor, barrier or width is given. This isn't the light of a transition within Cu's own d or f shells, which wasn't calculated. The electron is taken from its band's edge, though by this method it first traps itself in this crystal, by 0.17 eV, which would lower the zero-phonon line by as much. In our tests of an earlier version of this method in GaN, emission peaks were 0.15 to 0.9 eV too low, or 4 to 26% of its gap.", "Where Cu has a partly filled d or f shell, its levels are less sure, since r²SCAN misplaces such a shell.", "With the Fermi level less than 1.36 eV above the valence-band top its energy is below zero, so it would form until it had pushed the Fermi level back.", "HSE06 often makes so wide a gap too narrow, by a few tenths of an eV or, in the widest, by over 2 eV, so levels may lie further from one edge or both than is given, and one just inside the true gap may be missed. The edges' error also passes into the formation energies of charged states, and of those with a shallow or localised carrier.", "The chemical potentials rest on energies at 0 K in r²SCAN, by our DFT code, of the elements, the host and any competing phases, each relaxed within its symmetry and searched for lower magnetic states in small cells. Those phases were picked from lists of known and predicted crystals by earlier calculations and learned potentials' estimates, so one may have been missed. Unmeasured cells that seem to be only the host with a little of the guest weren't counted."], "on HSE06": ["Our DFT code then relaxed the perfect cell and five of the defect's structures in HSE06, on the same lattice. The perfect cell's atoms moved by up to 0.02 Å, which gained 0.10 eV, and the defect's structures were given the same moves beforehand. The valence-band top and the gap of 5.45 eV are HSE06's by our DFT code for the crystal's own cell, whose atoms were relaxed likewise, but on a k-mesh and with its symmetry kept. That widened the gap by 0.07 eV.", "At each structure's end our DFT code searched for a lower electronic state, with the net spin free. The atoms were held in that search, so it can miss a state that is lower only once they have moved. For the states that count it found none more than 0.03 eV lower.", "With r²SCAN, VASP also relaxed the states that are stable or nearly so in a larger supercell, of 144 atoms whose images lie 12.4 Å apart, and corrected them likewise. That changed their energies by +0.02 eV at +3, 0.00 eV at +2, −0.02 eV at +1, 0.00 eV at 0 and +0.03 eV at −1. HSE06 wasn't run in that cell, and its energies at those charges are given the same changes. Any other charge takes the change of the nearest one that was repeated.", "As the Fermi level rises through the gap, the defect's charge goes from +3 to +2, then +1, then −1. (+3/+2) lies 0.72 eV above the valence-band top and 4.73 eV below the conduction-band bottom. (+2/+1) lies 2.43 eV above the valence-band top and 3.02 eV below the conduction-band bottom. (+1/−1) lies 4.73 eV above the valence-band top and 0.72 eV below the conduction-band bottom. It takes more than one electron at once (negative U), and there the charge 0 lies 0.14 eV higher.", "Counting from the valence-band top, the study from r²SCAN's energies, in HSE06's gap of 5.38 eV on r²SCAN's structure, has (+3/+2) at 1.01 eV; (+2/+1) at 2.32 eV; (+1/−1) at 4.58 eV.", "At a charge of +1, it has 3 O at 1.90 to 1.97 Å. At a charge of +2, with one unpaired electron and 63% of the atoms' spin on one Cu, it has 4 O at 1.91 Å. At a charge of +3, it has 4 O at 1.81 Å. At a charge of −1, it has 2 O at 1.95 to 1.99 Å.", "The defect's own relaxation in HSE06 gained 0.03 eV at +3, 0.01 eV at +2, 0.01 eV at +1, 0.01 eV at 0 and 0.01 eV at −1.", "At a charge of +2 the defect can capture an electron from the conduction-band bottom, which frees 3.02 eV. The atoms then move, by 9.5 amu^½ Å in mass-weighted distance, and give 1.43 eV to phonons, so the emission peaks at 1.59 eV. Of that relaxation, 0.34 eV is the correction for the cell's size, mostly for the ions' polarisation beyond it. The motion and its forces are only those within the cell. Any error in HSE06's gap passes into these energies. So this capture's relaxation probably includes a step from one well to another, which one pair of parabolas doesn't describe, and no phonon energy, Huang–Rhys factor, barrier or width is given. This isn't the light of a transition within Cu's own d or f shells, which wasn't calculated. This hybrid's light, as it's calculated here, wasn't checked against measurement.", "Where Cu has a partly filled d or f shell, its levels are less sure, since its starting structures and spins come from semilocal functionals, and a hybrid too can misplace such a shell.", "HSE06 often makes so wide a gap too narrow, by a few tenths of an eV or, in the widest, by over 2 eV, so levels may lie further from one edge or both than is given, and one just inside the true gap may be missed."], "on DD-RSH-CAM": ["Our DFT code then relaxed the perfect cell and five of the defect's structures in DD-RSH-CAM, on the same lattice. The perfect cell's atoms moved by up to 0.06 Å, which gained 0.20 eV, and the defect's structures were given the same moves beforehand. The valence-band top and the gap of 6.53 eV are DD-RSH-CAM's by our DFT code for the crystal's own cell, whose atoms were relaxed likewise, but on a k-mesh and with its symmetry kept. That widened the gap by 0.14 eV. DD-RSH-CAM's share of exact exchange falls from 100% at short range to 21% at long range, which is the inverse of the crystal's electronic permittivity, and is half way between at 0.3 Å. Where a band edge is made of d levels whose shell isn't full, DD-RSH-CAM's gap can be far too wide: by 1 to 3 eV in the monoxides from MnO to NiO (Liu et al., 2020, J. Phys.: Condens. Matter 32, 015502). In our tests it is 0.7 eV too wide in TiO₂, whose shell is empty, and in LiCoO₂, whose cobalt has no moment, it is 6.5 eV where HSE06 gives 4.2.", "At each structure's end our DFT code searched for a lower electronic state, with the net spin free. The atoms were held in that search, so it can miss a state that is lower only once they have moved. For the states that count it found none more than 0.03 eV lower.", "With r²SCAN, VASP also relaxed the states that are stable or nearly so in a larger supercell, of 144 atoms whose images lie 12.4 Å apart, and corrected them likewise. That changed their energies by +0.02 eV at +3, 0.00 eV at +2, −0.02 eV at +1, 0.00 eV at 0 and +0.03 eV at −1. DD-RSH-CAM wasn't run in that cell, and its energies at those charges are given the same changes. Any other charge takes the change of the nearest one that was repeated.", "As the Fermi level rises through the gap, the defect's charge goes from +3 to +2, then +1, then −1. (+3/+2) lies 0.62 eV above the valence-band top and 5.91 eV below the conduction-band bottom. (+2/+1) lies 3.85 eV above the valence-band top and 2.68 eV below the conduction-band bottom. (+1/−1) lies 5.54 eV above the valence-band top and 0.99 eV below the conduction-band bottom. It takes more than one electron at once (negative U), and there the charge 0 lies 0.11 eV higher.", "Counting from the valence-band top, the study from r²SCAN's energies, in HSE06's gap of 5.4 eV, has (+3/+2) at 1.01 eV; (+2/+1) at 2.32 eV; (+1/−1) at 4.58 eV. That puts (+3/+2) 4.37 eV, (+2/+1) 3.06 eV and (+1/−1) 0.80 eV below HSE06's conduction-band bottom.", "At a charge of +1, it has 3 O at 1.92 to 1.99 Å. At a charge of +2, with one unpaired electron and 76% of the atoms' spin on one Cu, it has 4 O at 1.89 to 1.92 Å. At a charge of +3, it has 4 O at 1.79 Å. At a charge of −1, it has 2 O at 1.94 to 2.01 Å.", "The defect's own relaxation in DD-RSH-CAM gained 0.14 eV at +3, 0.05 eV at +2, 0.04 eV at +1, 0.02 eV at 0 and 0.04 eV at −1.", "At a charge of +1 the defect can capture a hole from the valence-band top, which frees 3.85 eV. The atoms then move, by 9.4 amu^½ Å in mass-weighted distance, and give 1.99 eV to phonons, so the emission peaks at 1.86 eV. Of that relaxation, 0.36 eV is the correction for the cell's size, mostly for the ions' polarisation beyond it. The motion and its forces are only those within the cell. By the forces that set off that motion, the phonons' mean energy is 46 meV. That makes the band 0.71 eV wide at half its height in the cold, and 0.84 eV at 300 K. The two states' parabolas cross 0.44 eV up, which is the classical barrier to capture without light. Any error in DD-RSH-CAM's gap passes into these energies. Stiff modes rule the phonons' mean energy, and far softer ones the atoms' motion, so that Huang–Rhys factor can't be trusted. This isn't the light of a transition within Cu's own d or f shells, which wasn't calculated. This hybrid's light, as it's calculated here, wasn't checked against measurement.", "Where Cu has a partly filled d or f shell, its levels are less sure, since its starting structures and spins come from semilocal functionals, and a hybrid too can misplace such a shell."]}, "run_times": ["HSE06 single point, with a search for lower states, in our DFT code, 2 runs (72 to 73 atoms): 188 to 518 s each on 8 vCPUs (AMD EPYC).", "HSE06 relaxation, with a search for lower states, in our DFT code, 7 runs (72 to 73 atoms): 307 to 2,275 s each on 8 vCPUs (AMD EPYC, Intel Xeon).", "HSE06 band edges of the host in our DFT code (12 atoms): 26 s on 16 vCPUs (AMD EPYC).", "HSE06 relaxation of the host's own cell in our DFT code (12 atoms): 180 s on 8 vCPUs (Intel Xeon).", "HSE06 band edges of the host in our DFT code (12 atoms): 40 s on 8 vCPUs (AMD EPYC).", "DD-RSH-CAM single point, with a search for lower states, in our DFT code, 2 runs (72 to 73 atoms): 738 to 959 s each on 8 vCPUs (AMD EPYC).", "DD-RSH-CAM relaxation, with a search for lower states, in our DFT code, 6 runs (72 to 73 atoms): 609 to 4,859 s each on 8 vCPUs (AMD EPYC, Intel Xeon).", "DD-RSH-CAM band edges of the host in our DFT code (12 atoms): 32 s on 16 vCPUs (AMD EPYC).", "DD-RSH-CAM relaxation of the host's own cell in our DFT code (12 atoms): 278 s on 8 vCPUs (Intel Xeon).", "DD-RSH-CAM band edges of the host in our DFT code (12 atoms): 132 s on 8 vCPUs (AMD EPYC).", "HSE06 single point of a reference in our DFT code (1 atoms): 38 s on 8 vCPUs (AMD EPYC).", "r²SCAN single point, with a search for lower states, in our DFT code, 5 runs (72 to 73 atoms): 38 to 288 s each on 8 vCPUs (AMD EPYC, Intel Xeon).", "r²SCAN single point of a reference in our DFT code (1 atoms): 4 s on 8 vCPUs (AMD EPYC).", "G₀W₀ of the host in our DFT code (12 atoms): 14 s on 16 vCPUs (AMD EPYC).", "G₀W₀ of a doped supercell in our DFT code, 3 runs (73 atoms): 160 to 403 s each on 16 vCPUs (Intel Xeon)."]}